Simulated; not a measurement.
{"formula": "Ca2HfWO6", "space_group": "P2_1/c", "property": "lattice thermal conductivity", "of": {"temperature_K": 300}, "method": {"name": "the phonons' Boltzmann equation with three-phonon, four-phonon and isotope scattering but none by spins, and wave-like tunnelling between branches, on forces from r²SCAN+U", "program": "The DFT code, phono3py 4.13 and FourPhonon 1.3, with our own scripts for the force constants", "known_error": "Our test against measurement left out runs that failed such a check."}, "notes": ["The crystal is taken as perfectly ordered, and any mixing of its elements on one kind of site, as in a solid solution, would usually lower the conductivity, and greatly if their masses differ widely.", "Wavevectors q are in the reciprocal axes of the conventional cell.", "The values leave out spin–orbit coupling.", "The remaining notes are on the crystal's structure and ground state.", "The gap in r²SCAN+U may be too narrow, but a U on Mo or W can also open a gap in a crystal that is really a metal.", "The magnetic orders were compared without spin–orbit coupling, which is strong on W, and can change which is lowest.", "r²SCAN+U can choose the wrong magnetic order, or give one to a crystal that really has none."], "caution": "Some of these results are doubtful; see the notes after them.", "values": {"conductivity_W_per_m_K": null}, "structure": {"cell": {"a": 5.537, "b": 5.702, "c": 9.626, "beta": 125.27}, "sites": [["Ca", "4e", 0.2655, 0.052, 0.7494], ["Hf", "2a", 0, 0, 0], ["W", "2d", 0.5, 0, 0.5], ["O", "4e", 0.1525, 0.034, 0.2538], ["O", "4e", 0.2538, 0.7062, 0.056], ["O", "4e", 0.3555, 0.2084, 0.0524]], "relaxed_in": "r²SCAN+U (U = 3 eV on W)", "starting_structure": "a guess, made by putting other elements into a known structure and scaling its cell"}, "ground_state": {"method": "r²SCAN+U", "program": "dft", "energy_above_hull_meV_per_atom": 60, "magnetic_order": "antiferromagnetic"}, "notes_on_the_results": {"notes": ["The conductivity isn't settled, since the fitted force constants miss the cubic forces by 38.5%, where the limit is 25%. That is a failure of the fit, which in a magnet or a metal can come of the electrons changing their state as the atoms move.", "The solution itself came to 5.75 W/(m K), as a mean over directions. That and the figures below may be far off, and count as no values. The force constants were fitted to the forces in 36 randomly displaced supercells, with Born charges found by perturbation theory with PBEsol+U, on the crystal as relaxed in that, with a U of 6.2 eV on W.", "By direction, the solution came to 5.49 W/(m K) along a, 5.57 along b and 5.60 along c, and its principal values are 5.32, 5.57 and 6.36. The lowest lies 23° from a.", "The forces are those of the antiferromagnetic state that was calculated, at 0 K. Its spins or orbitals then have less symmetry than the crystal, so the fit averages the force constants over their domains, and misses the harmonic forces by 0.9%. Heat that the spins carry is left out, and so is their scattering of phonons. That scattering would lower the lattice's part, above all where the spins are disordered. In our test at 300 K, MnF₂, MnO and MnTe, and NiO and Fe₂O₃ with a U, came out at 0.7 to 1.4 times their measured conductivities, but Cr₂O₃ at 3.4 times.", "The heat capacity is 2.68 MJ/(m³ K). In displacements as large as classical thermal motion's, the cubic forces are 17% of the harmonic ones. The strongest bonds set that figure, which says little of a loosely held atom. Over all the modes, most of which carry little heat, the phonons' widths are on average 2.0% of their frequencies. Four-phonon collisions make 5% of the scattering of those that carry the heat.", "Half of the heat is carried by phonons below 68 cm⁻¹, and nine tenths below 185, in a spectrum that reaches 796. Half is carried by free paths of over 31 nm, in modes that hold 0.80% of the heat capacity. Half is carried by phonons that are faster than 3.0 km/s, and half by those that live longer than 9.6 ps. These medians follow whichever modes still carry the heat, so more scattering can raise them.", "By frequency, in steps of 50 cm⁻¹ from zero, the shares of the heat are 31, 43, 12, 5, 3 and 2%, with 4% above 300. By branch, counted from the lowest at each wavevector, the first 6 carry 22, 24, 24, 5, 4 and 1%, and the other 54 together 20%.", "These are the 8 modes with the largest shares of the heat on this mesh of 315 wavevectors, each with its number of equivalent wavevectors, its frequency, speed and lifetime, and their joint share: branch 3 at q = (0, 1/7, 0), ×2, 53 cm⁻¹, 6.1 km/s, 27 ps, 4.1%; branch 3 at q = (1/9, 0, −2/9), ×2, 46 cm⁻¹, 5.4 km/s, 33 ps, 3.4%; branch 3 at q = (0, 0, 1/5), ×2, 58 cm⁻¹, 6.5 km/s, 21 ps, 3.1%; branch 3 at q = (1/9, 0, −1/45), ×2, 46 cm⁻¹, 5.8 km/s, 27 ps, 3.0%; branch 2 at q = (1/9, 0, −1/45), ×2, 28 cm⁻¹, 3.9 km/s, 46 ps, 2.3%; branch 3 at q = (0, 1/7, 1/5), ×4, 72 cm⁻¹, 5.4 km/s, 12 ps, 2.2%; branch 3 at q = (1/9, 1/7, −1/45), ×4, 72 cm⁻¹, 5.9 km/s, 10 ps, 2.2%; branch 3 at q = (1/9, 1/7, −2/9), ×4, 73 cm⁻¹, 5.8 km/s, 10 ps, 2.2%. The modes nearest Γ also stand for the longer waves that the mesh misses, so their shares, and those of the lowest frequencies, depend on the mesh.", "It would be 5% higher without four-phonon scattering, the same with one isotope of each element, and the same by relaxation times. Tunnelling between modes gives 9% of it, or 0.51 W/(m K), which is left out of the shares of the heat above. Our own correction for the longest sound waves, which phono3py's mesh samples poorly, gives 15% of the conductivity. In grains of 100 nm, whose walls scatter every phonon, it is 4.10 W/(m K), or 71% as much. That includes 0.51 W/(m K) of tunnelling, which was calculated again with the walls' scattering added to the modes' widths. Of the heat in those grains, tunnelling aside, half is carried below 81 cm⁻¹ and nine tenths below 224, and the lowest three branches carry 59%. With tunnelling, the conductivity within such a grain is 4.06 W/(m K) along a, 4.00 along b and 3.95 along c. Tunnelling isn't calculated again for the mean values without four-phonon scattering and with one isotope of each element, but is held at 0.51 W/(m K).", "By the fitted force constants, the lowest optical mode at Γ is 84 cm⁻¹, moving the atoms mostly along a, with 41% of its kinetic energy on Hf, 34% on W and 16% on O; and the lowest mode of the waves that double the cell, at q = (0, 0, 1/2), is 56 cm⁻¹, with 38% of its kinetic energy on Hf, 35% on W, 16% on O and 11% on Ca. A mode can be low because its atoms are heavy, so these shares needn't show which atom is held most loosely.", "A separate calculation of its harmonic spectrum, by frozen waves, found no imaginary mode at its own wavevectors.", "The remaining notes are on the crystal's structure and ground state.", "The lowest calculated mixture of competing phases rests on the fitted energy of W, with which that metal's compounds are usually off by 0.1 eV for each of its atoms, and seldom by over 0.3. Alloys and other metal-rich compounds of W are left out in r²SCAN+U, and one of them might lower the mixture."]}, "run_times": {"this_property": ["Drawing of randomly displaced supercells: 3 s on 4 vCPUs (Intel Xeon).", "r²SCAN+U single point, 39 runs (spin-polarised): from 2.1 min (160 atoms, 3 k-points) to 26 min (200 atoms, 12 k-points) on 16 vCPUs, summing to 5.3 h.", "r²SCAN+U single point (200 atoms, 12 k-points, spin-polarised): 15 min on 32 vCPUs (AMD EPYC).", "PBEsol+U single point, 2 runs (40 atoms, 16 k-points, spin-polarised): 55 to 81 s each on 4 vCPUs (Intel Xeon).", "PBEsol+U single point (40 atoms, 90 k-points, spin-polarised): 43 s on 16 vCPUs (AMD EPYC).", "PBEsol+U search for the lowest filling of the orbitals (40 atoms, 6 k-points, spin-polarised, light settings): 4.1 min on 4 vCPUs (AMD EPYC).", "PBEsol+U relaxation (40 atoms, 16 k-points, spin-polarised, 7 steps): 79 s on 16 vCPUs (Intel Xeon).", "PBEsol+U single point with band energies, 3 runs (40 atoms, 90 k-points, spin-polarised): from 69 s (bands at 20 k-points) to 91 s (bands at 28 k-points) on 16 vCPUs (AMD EPYC), summing to 4.1 min.", "PBEsol+U DFPT permittivity and Born charges with their ground state (40 atoms, 36 k-points, further k-points of its own for the field's response, spin-polarised): 5.4 min on 16 vCPUs (AMD EPYC).", "phono3py and FourPhonon, phonon Boltzmann transport with three-phonon scattering and randomly sampled four-phonon processes, after a fit of force constants to given forces (20 atoms, 315 three-phonon q-points): 5.7 min on 16 vCPUs (AMD EPYC).", "Together these used 98 vCPU-hours."]}}